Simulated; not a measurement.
{"formula": "Cu2Ga2TeS3", "space_group": "C2", "property": "point defect", "of": {"defect": "Si on Ga's site"}, "method": {"name": "HSE06 supercell at one k-point, with the atoms held where r²SCAN left them after a search in PBEsol, and corrected for its size", "program": "VASP 6.6.1, with our DFT code for the band gap and the permittivities, and pydefect 0.10.1 for the correction"}, "notes": ["Charges from +1 to −1 were calculated, in a supercell of 48 atoms whose images lie 10.3 Å apart. There, at one mean-value k-point, away from Γ, VASP relaxed eleven defect structures with PBEsol, and then, with r²SCAN, the best at each charge that the defect held. A relaxation stops, often at its first step in the second functional, once it is predicted to gain under 4 meV more in the first or 8 meV in the second, and that gain is counted. One that runs out of steps may have up to 50 meV left. The size correction (after Kumagai and Oba) uses a static permittivity of 10.7 to 11.6 by axis.", "Only the nearest neighbours are listed, so longer bonds may be left out.", "The remaining notes are on the crystal's structure and ground state.", "r²SCAN puts Cu's and Ag's filled d levels too high, so such a compound's gap is typically 0.6 to 1.1 eV too narrow, and can close."], "structure": {"cell": {"a": 12.141, "b": 5.484, "c": 5.513, "beta": 116.31}, "sites": [["Cu", "4c", 0.1382, 0, 0.8629], ["Ga", "4c", 0.1301, 0.5417, 0.3961], ["Te", "2a", 0, 0.2593, 0], ["S", "2b", 0, 0.78, 0.5], ["S", "4c", 0.25, 0.2769, 0.746]], "relaxed_in": "r²SCAN", "starting_structure": "a calculated one from the Open Quantum Materials Database"}, "values": {"host_band_gap_eV": 1.77, "stable_charges": [1, -1], "transition_levels": [{"charges": "+1/-1", "above_valence_band_eV": 1.61, "below_conduction_band_eV": 0.16}]}, "ground_state": {"method": "r²SCAN", "program": "our DFT code", "energy_above_hull_meV_per_atom": 42, "magnetic_order": "none"}, "notes_on_the_results": {"notes": ["VASP then ran HSE06 on three of the defect's structures and on the perfect cell, with the atoms held. Those are the states that were stable in r²SCAN or might become so, and the hybrid hasn't tested any other charge. The valence-band top is the perfect cell's highest level, moved by r²SCAN's step from its k-point to the true top, and the gap of 1.8 eV is HSE06's by our DFT code. These values leave out spin–orbit coupling, which narrows the ground state's gap by 0.02 eV.", "As the Fermi level rises through the gap, the defect's charge goes from +1 to −1. (+1/−1) lies 1.61 eV above the valence-band top and 0.16 eV below the conduction-band bottom. It takes more than one electron at once (negative U), and there the charge 0 lies 0.13 eV higher.", "Counting from the valence-band top, the study from r²SCAN's energies, in the same gap, has (+1/−1) at 1.61 eV.", "At a charge of +1, it has 3 S at 2.17 to 2.20 Å and 1 Te at 2.51 Å, where Ga had 3 S at 2.31 to 2.34 Å and 1 Te at 2.57 Å. At a charge of −1, it has 3 S at 2.44 to 2.49 Å, 1 Cu at 2.58 Å and 1 Te at 2.86 Å, where Ga had 3 S at 2.31 to 2.34 Å and 1 Te at 2.57 Å, and lies 0.7 Å off the site."], "on_the_method": {"known_error": "Twenty donors' levels were 0.13 eV from measured ones on average, but the eight deeper than 0.1 eV were 0.3 off and the worst 1.2."}}, "run_times": {"this_property": ["Our DFT code, r²SCAN single point (8 atoms, 60 k-points): 8 s on 4 vCPUs (AMD EPYC).", "Our DFT code, HSE06 single point with band energies (8 atoms, 5×5×5 k-mesh, bands at 3 k-points): 2.5 min on 16 vCPUs (AMD EPYC).", "Our DFT code, r²SCAN single point with band energies (8 atoms, 128 k-points, bands at 4 k-points): 13 s on 4 vCPUs (AMD EPYC).", "Our DFT code, r²SCAN DFPT Γ-point phonons, permittivity and Born charges with their ground state (8 atoms, 128 k-points, 432-point k-mesh for the density and further k-points of its own for the field's response): 2.4 min on 16 vCPUs (AMD EPYC).", "pydefect, finite-size charge corrections, 13 runs: 2 s each on 4 vCPUs (AMD EPYC), summing to 26 s.", "Its runs, timed or not, include those on the perfect crystal, and the semilocal search for the defect's structures."]}}